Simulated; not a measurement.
{"formula": "MgHfZn6", "space_group": "Amm2", "property": "plasma frequency and Fermi velocity", "method": {"name": "r²SCAN", "program": "The DFT code and BoltzTraP2 26.3.1", "known_error": "In our tests on 28 metals, its plasma frequencies missed the measured ones by 13% in the median and were mostly too high, most of all in the magnets Fe and FeSn, at 1.7 and 2.6 times the measured."}, "notes": ["BoltzTraP2 interpolated the bands from 275 irreducible k-points. The sums over the Fermi surface are at 300 K, without spin–orbit coupling. The plasma frequency is Drude's, unscreened. All electrons are taken to have one mean free path λ, which isn't calculated. Correlations that make electrons heavier are left out."], "values": {"plasma_frequency_eV": 4.81, "rms_fermi_velocity_1e5_m_per_s": 6.76, "resistivity_times_mean_free_path_1e-16_ohm_m2": 15.2, "lowest_plasma_frequency_eV": 4.34, "highest_plasma_frequency_eV": 5.43, "resistivity_times_mean_free_path_along_best_axis_1e-16_ohm_m2": 11.7, "resistivity_times_mean_free_path_along_worst_axis_1e-16_ohm_m2": 19.8}, "structure": {"cell": {"a": 4.242, "b": 6.406, "c": 9.273}, "sites": [["Mg", "2a", 0, 0, 0], ["Hf", "2b", 0.5, 0, 0.2536], ["Zn", "2a", 0, 0, 0.4465], ["Zn", "2b", 0.5, 0, 0.8028], ["Zn", "4d", 0, 0.2066, 0.7238], ["Zn", "4e", 0.5, 0.2061, 0.5309]], "relaxed_in": "r²SCAN", "starting_structure": "a calculated one from the Alexandria database"}, "ground_state": {"method": "r²SCAN", "program": "dft", "energy_above_hull_meV_per_atom": 51, "magnetic_order": "none"}, "notes_on_the_results": {"notes": ["The plasma frequency is 5.43 eV along a, 4.59 along c and 4.34 along b, with a root mean square of 4.81. On their own k-mesh, these sums have 0.31 states per eV and atom at the Fermi level.", "The resistivity times λ is 11.7 × 10⁻¹⁶ Ω m² along a, 16.3 along c and 19.8 along b, with a harmonic mean of 15.2."]}, "run_times": {"this_property": ["r²SCAN single point with band energies (8 atoms, 360 k-points, bands at 105 k-points): 27 s on 4 vCPUs (AMD EPYC).", "r²SCAN single point with band energies, 2 runs (8 atoms, 360 k-points): 16 s (bands at 275 k-points) and 17 s (bands at 320 k-points) on 16 vCPUs (AMD EPYC).", "BoltzTraP2, band interpolation and Boltzmann transport, 2 runs (8 atoms): 7 s (4 bands, 105 irreducible k-points) and 9 s (5 bands, 275 irreducible k-points) on 4 vCPUs (AMD EPYC).", "Together these used 12 vCPU-minutes."]}}